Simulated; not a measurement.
{"formula": "CrSb3(PO4)6", "space_group": "R3", "property": "orbital make-up of the electronic states", "method": {"name": "r²SCAN+U (U = 1 eV on Cr), with Löwdin's projections of the states", "program": "our DFT code", "known_error": "In our tests on eleven compounds of Cr to Ni, VASP's U, which acts on other orbitals than our DFT code's, gave the d states 1 to 9 points more of the valence edge, in one made the lowest empty state another band's, and moved the d states' centre up by up to 0.4 eV and the anion's p down by up to 0.6 in the five where those were compared, while another choice of orbitals often changes a share by 10 to 60% of itself."}, "notes": ["Our DFT code projects the states on free atoms' orbitals, made orthogonal by Löwdin's method, and our own script averages over energy, so counts and shares are approximate.", "A shell's centre is the mean energy of the middle 80% of its filled states, over all its element's atoms, and its marks are the means around their 10% and 90% points. Its count includes its share of the bonds, so a formally empty shell has one too.", "Energies are from the valence-band top, and states are counted down to −12 eV, or −17 for Sb 5s. A shell may have gaps between its marks, so its centre is a mean and needn't be a level. Weight in a distant band can pull a mark far out, and the centre too.", "The U lowers the filled states of the shell that it acts on and raises the empty ones, so these figures depend on its size.", "The shares of the highest filled and the lowest empty state are means over any states that are degenerate with them. Those within 0.3 eV can differ, since a flatter band nearby can outweigh that state.", "The rest of the states lies in shells that aren't named, such as most elements' outer s, or in no orbital, as between the atoms. Most metals' empty p shells aren't projected on, so their neighbours' counts and shares take in part of that weight.", "These states are calculated without spin–orbit coupling, which would split Sb 5p.", "The remaining notes are on the crystal's structure and ground state.", "In our tests on oxides, the gap in r²SCAN with a U missed measured ones by 0.5 eV on average, and was about as often too wide as too narrow.", "r²SCAN+U can choose the wrong magnetic order, or give one to a crystal that really has none."], "caution": "Some of these results are doubtful; see the notes after them.", "structure": {"cell": {"a": 8.295, "c": 22.232}, "sites": [["Cr", "3a", 0, 0, 0.0054], ["Sb", "3a", 0, 0, 0.2145], ["Sb", "3a", 0, 0, 0.5], ["Sb", "3a", 0, 0, 0.7086], ["P", "9b", 0.0033, 0.2853, 0.1051], ["P", "9b", 0.0016, 0.7127, 0.6085], ["O", "9b", 0.0819, 0.22, 0.7594], ["O", "9b", -0.001, 0.8029, 0.5479], ["O", "9b", 0.0819, 0.2197, 0.0568], ["O", "9b", -0.0271, 0.8034, 0.2687], ["O", "9b", 0.1434, 0.4611, 0.8332], ["O", "9b", 0.1978, 0.7527, 0.3244], ["O", "9b", 0.1938, 0.7527, 0.6223], ["O", "9b", 0.1314, 0.4969, 0.114]], "relaxed_in": "r²SCAN+U (U = 1 eV on Cr)", "starting_structure": "a calculated one from the Materials Project"}, "values": {"filled_shells": {"Cr 3d": {"electrons_per_atom": 4.0, "centre_eV": -1.97, "lower_mark_eV": -5.9, "upper_mark_eV": 0.0}, "Sb 5s": {"electrons_per_atom": 0.6, "centre_eV": -11.32, "lower_mark_eV": -12.5, "upper_mark_eV": -6.2}, "Sb 5p": {"electrons_per_atom": 1.1, "centre_eV": -7.92, "lower_mark_eV": -10.0, "upper_mark_eV": -4.0}, "P 3p": {"electrons_per_atom": 1.1, "centre_eV": -6.24, "lower_mark_eV": -9.0, "upper_mark_eV": -3.2}, "O 2p": {"electrons_per_atom": 5.0, "centre_eV": -3.88, "lower_mark_eV": -8.1, "upper_mark_eV": -1.5}}, "shares_within_0.3_eV_of_the_valence_band_top_percent": {"Cr 3d": 59, "O 2p": 35, "P 3p": 2, "the rest": 4}, "shares_within_0.3_eV_of_the_conduction_band_bottom_percent": {"Sb 5s": 43, "O 2p": 25, "P 3p": 4, "Sb 5p": 1, "the rest": 27}, "shares_of_the_highest_filled_state_percent": {"Cr 3d": 57, "O 2p": 38, "P 3p": 2, "the rest": 3}, "shares_of_the_lowest_empty_state_percent": {"Sb 5s": 43, "O 2p": 24, "P 3p": 4, "the rest": 30}, "other_spins_edge_below_the_valence_band_top_eV": 1.04, "other_spins_edge_above_the_conduction_band_bottom_eV": 0.0, "top_and_bottom_have_opposite_spins": false}, "ground_state": {"method": "r²SCAN+U", "program": "our DFT code", "energy_above_hull_meV_per_atom": 0, "magnetic_order": "ferromagnetic", "kind_of_order_is_decided_in_this_method": false}, "notes_on_the_results": {"notes": ["What a shell has below the lowest energy that is counted, as in the 2s bands of N, O and F, is left out, so its count can be short. That limit may run through a band here, so the marks and centres of Sb 5p may depend on it.", "The remaining notes are on the crystal's structure and ground state.", "The crystal's relaxation moved far from the starting structure.", "The magnetic order is undecided, since the lowest states are too close to rank with confidence. The spins lie 8.3 Å or more apart and hardly couple, so they would be paramagnetic at all but the lowest temperatures."]}, "run_times": {"this_property": ["Our DFT code, r²SCAN+U single point with density of states (34 atoms, 4×4×4 k-mesh, 8×8×8 k-mesh for the density of states, spin-polarised): 2.8 min on 16 vCPUs (AMD EPYC)."]}}